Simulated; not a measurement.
{"formula": "Bi4MgO8", "space_group": "P1", "property": "elastic stiffness", "method": {"name": "r²SCAN, from the stresses under strains of about 1% with the atoms relaxed, at 0 K", "program": "dft", "known_error": "In our tests of r²SCAN on semiconductors and insulators without moments, the bulk modulus was typically 6% from the measured one (167 crystals), and the shear modulus 4%, mostly too high (57)."}, "notes": ["The constants are the independent ones, in Voigt's notation, with x along a and y in the plane of a and b.", "The first three moduli are a polycrystal's, as Hill's means of Reuss's and Voigt's bounds, and they give the sound speeds and the Debye temperature. The hydrostatic bulk modulus is a single crystal's, in the limit of zero pressure. The minimum conductivity is Cahill's estimate of what vibrations alone would carry in the same solid fully disordered, at high temperature, and isn't the crystal's.", "An elastically stable crystal can still have unstable vibrations.", "The values leave out spin–orbit coupling.", "The remaining notes are on the crystal's structure and ground state.", "The gap in r²SCAN is typically 20 to 30% too narrow, by our tests."], "caution": "Some of these results are doubtful; see the notes after them.", "values": {"bulk_modulus_GPa": 69.0, "shear_modulus_GPa": 29.5, "young_modulus_GPa": 77.5, "poisson_ratio": 0.31, "elastically_stable": true, "elastic_constants_GPa": {"C11": 119, "C12": 60.5, "C13": 29.7, "C22": 138, "C23": 66.2, "C33": 122, "C44": 53.1, "C55": 20.8, "C66": 40.4, "C14": -22.5, "C15": -14.8, "C16": 3.5, "C24": -29.3, "C25": -7.0, "C26": 1.8, "C34": 1.2, "C35": -6.3, "C36": 6.0, "C45": -3.2, "C46": -1.1, "C56": -18.4}, "density_g_per_cm3": 8.1, "hydrostatic_bulk_modulus_GPa": 61.2, "bulk_modulus_bounds_GPa": [61.2, 76.8], "shear_modulus_bounds_GPa": [21.4, 37.6], "universal_anisotropy_index": 4.1, "bulk_over_shear_modulus": 2.34, "young_moduli_along_x_y_z_GPa": [78.4, 74.4, 83.9], "linear_compressibilities_along_x_y_z_per_TPa": [8.27, 3.23, 4.85], "longitudinal_sound_speed_km_per_s": 3.66, "transverse_sound_speed_km_per_s": 1.91, "mean_sound_speed_km_per_s": 2.14, "debye_temperature_K": 255, "minimum_lattice_thermal_conductivity_W_per_m_K": 0.67}, "structure": {"cell": {"a": 5.727, "b": 6.18, "c": 6.468, "alpha": 107.2, "beta": 89.02, "gamma": 111.44}, "sites": [["Bi", "1a", 0, 0, 0], ["Bi", "1a", 0.2276, 0.4653, 0.6686], ["Bi", "1a", 0.4481, 0.9224, 0.2748], ["Bi", "1a", 0.7854, 0.5751, 0.418], ["Mg", "1a", 0.6563, 0.3473, 0.9085], ["O", "1a", 0.2316, 0.7715, 0.9631], ["O", "1a", 0.1725, 0.678, 0.4337], ["O", "1a", 0.2148, 0.144, 0.3088], ["O", "1a", 0.2825, 0.2472, 0.8786], ["O", "1a", 0.7888, 0.8629, 0.7025], ["O", "1a", 0.7382, 0.7039, 0.0953], ["O", "1a", 0.8313, 0.3641, 0.6438], ["O", "1a", 0.7713, 0.2083, 0.1083]], "relaxed_in": "r²SCAN", "starting_structure": "a calculated one from the Materials Project"}, "ground_state": {"method": "r²SCAN", "program": "dft", "energy_above_hull_meV_per_atom": 101, "magnetic_order": "none"}, "notes_on_the_results": {"notes": ["The crystal is so anisotropic that its polycrystal's shear modulus, and what follows from that, is only a rough guide.", "The remaining notes are on the crystal's structure and ground state.", "The crystal's relaxation moved far from the starting structure.", "Another structure of this formula, one from the Materials Project in space group P-1, lies 12 meV per atom below the crystal."]}, "run_times": {"this_property": ["r²SCAN relaxation in a fixed cell for the elastic constants, 13 runs (13 atoms, 100 k-points): from 26 s to 36 s (both of those: 7 steps) on 16 vCPUs (AMD EPYC), summing to 6.7 min."]}}